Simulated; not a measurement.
{"formula": "Sc6InGa2", "space_group": "Immm", "property": "optical response and colour of a metal", "method": {"name": "r²SCAN", "program": "dft", "known_error": "In our tests on 21 metals, its reflectance near 633 nm missed the measured one by 4 percentage points in the median, but by 19 to 28 in copper, TiN and AuAl₂, and in an earlier test by 38 in VN."}, "notes": ["The spectrum is that of independent particles, without local fields or spin–orbit coupling. The free electrons' damping isn't calculated, but taken as 0.1 eV. The transitions between bands are smeared by 0.1 eV, and their lifetimes, which would smooth peaks and dips, are left out.", "A reflectance is a flat surface's at normal incidence, and the colour is that of its mirror reflection in daylight. They and ε are means over polarisations. The film is free-standing and has that mean ε, and the sunlight is AM1.5G. The sphere is far smaller than the wavelength, and a value for a range is a mean over photon energy.", "The lowest plasmon is taken as the first energy at which ε₁ rises through zero with an ε₂ under 2, or under 5 if that zero is sharp. The strongest peak of energy loss can lie far higher. Over 8 eV ε₁ often grazes zero, so the plasmon can be many eV wide, and another zero could have counted. Its energy hasn't been tested against measurement."], "values": {"unscreened_plasma_energy_of_free_electrons_eV": 1.24, "least_unscreened_plasma_energy_over_polarisations_eV": 1.14, "polarisation_of_plasmon_and_onset": "along c", "lowest_plasmon_eV": 13.52, "interband_onset_eV": null, "reflectance_percent": {"450 nm": 46, "550 nm": 50, "633 nm": 55, "650 nm": 56}, "permittivity_at_633_nm": {"ε1": -3.4, "ε2": 16}, "interband_ε2": {"0.5 eV": 35, "0.75 eV": 39, "1 eV": 41, "1.25 eV": 38, "1.5 eV": 26, "2 eV": 15, "3 eV": 8.8, "5 eV": 8.0}, "plasmonic_quality_−ε1/ε2_at_633_nm": 0.22, "colour_CIELAB": {"L*": 76, "a*": 2, "b*": 5, "C*": 6}, "sunlight_absorbed_by_an_opaque_piece_percent": 45, "daylight_through_a_10_nm_film_percent": 33, "width_of_hyperbolic_range_eV": 0.0, "absorption_of_a_small_sphere_in_water_um2_per_um3": {"400 to 700 nm": 22, "700 to 1350 nm": 4.8}, "mean_interband_ε2_from_800_to_2500_nm": 37}, "structure": {"cell": {"a": 8.926, "b": 8.981, "c": 9.969}, "sites": [["Sc", "8l", 0, 0.2969, 0.319], ["Sc", "8m", 0.2028, 0, 0.2424], ["Sc", "8n", 0.1858, 0.2796, 0], ["In", "2a", 0, 0, 0], ["In", "2c", 0.5, 0.5, 0], ["Ga", "4e", 0.3484, 0, 0], ["Ga", "4j", 0.5, 0, 0.3764]], "relaxed_in": "r²SCAN", "starting_structure": "a calculated one from the Alexandria database"}, "ground_state": {"method": "r²SCAN", "program": "dft", "energy_above_hull_meV_per_atom": 24, "magnetic_order": "none"}, "notes_on_the_results": {"notes": ["The free electrons' plasma energy is 1.24 eV (1.1 along a, 1.2 along b and 1.3 along c). The plasmon is given for light polarised along c, where the crystal conducts best. That polarisation's ε₁ first rises through zero at 2.99 eV, but with an ε₂ of 7.0 that is too damped to count as a plasmon. The lowest zero that is sharp, or has little loss, is the plasmon at 13.52 eV.", "Up to 8 eV, the mean ε₂ of the transitions between bands has local peaks of 42 at 0.9 eV and 9.1 at 5.4 eV. For light polarised along c, the ε₂ of the transitions between bands is already over 1 at 0.3 eV, the lowest energy that is looked at, so no onset is given. A clear window, in which it stays under 1 just above the plasmon, is looked for only where the plasmon lies under 5 eV.", "At 633 nm, depending on the polarisation, it reflects 51% along a, 53% along b and 60% along c, a contrast of 9 points.", "The absorption of a small sphere of it in water has no strong, clear peak between 0.5 and 5 eV, but rises to 49 μm² per μm³ by 5 eV. The sphere's plasmon needs ε₁ near −3.5 and a small ε₂.", "From 2.99 eV to 4.03 eV, ε₁ is negative for one polarisation and positive for another, and that is the widest of several such stretches. But to count as hyperbolic it has to be larger in size than ε₂ in both, and no such range is 0.05 eV wide. Within that stretch it comes nearest at 3.36 eV, where ε is −0.85 + 8.5i along a, −0.76 + 8.8i along b and 0.67 + 6.7i along c."]}, "run_times": {"this_property": ["r²SCAN single point with independent-particle optics (18 atoms, 192 k-points, 279 bands, k·p interpolation between the k-points): 85 s on 16 vCPUs (AMD EPYC)."]}}